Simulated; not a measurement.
{"material": "Ti₅Ge₃ on F-terminated diamond(110)", "family": "contacts to diamond", "design": {"semiconductor": "diamond", "face": "(110)", "contact": "Ti5Ge3", "termination": "F"}, "name": "Ti₅Ge₃ on F-terminated diamond(110)", "semiconductor": "diamond", "semiconductor_face": "(110)", "contact": "Ti5Ge3", "contact_structure": "Mn₅Si₃ type", "contact_space_group": "P6_3/mcm", "spin": "none, so any magnetic order is left out", "terminating_element": "F", "segregated_element": null, "method": "Periodic cells of alternating semiconductor and contact, each with two interfaces and its own orientation of the contact, which takes the strain. The learned potential PET-MAD chose each cell's endings and arrangement. Our DFT code then relaxed all but the semiconductor's middle in r²SCAN (PAW, 480 eV). A barrier joins r²SCAN's Fermi level to the bulk's HSE06 band edges through the electrostatic potential in that middle, with spin–orbit coupling in the valence edge. It and the interface energy are means of the cell's two interfaces. The interface energy is against the bulk semiconductor and the strained contact, whose strain energy is the learned potential's, at the chemical potentials given, which are in the middle of any range that is left free, and against the pure element for any added atoms. That with no reservoir has each cell at the potentials that favour it least, of those that the two crystals allow. A relaxation has settled once its forces are under 0.12 eV/Å and the next step promises under 0.03 eV, or once they are under 0.35 eV/Å and two steps have gained under 0.03 eV.", "check_against_measurements": {"summary": "This method failed its comparison with measurements on such contacts. Against published hole barriers of 38 contacts on bare or terminated diamond, it was 0.62 eV off (root mean square), and 0.31 eV too high on average. The difference between two contacts or terminations was 0.66 eV off, which ties with the 0.67 eV of predicting none. Compounds and interface energies are unchecked. That comparison came before terminated faces were made to keep their order, and a rerun of most of those cases was no better. The calculated gap is 5.30 eV, against a measured 5.47 (as quoted by Baumann and Nemanich, Journal of Applied Physics 83, 2072, 1998). So these values are this method's, and aren't known to be a real contact's.", "properties": {}}, "notes": ["with one cell, the barrier is that of the arrangement found, and another search could give a different one", "the interface energy includes the added atoms' binding, against their own gas or crystal, so it can be negative", "every interface is clean and at 0 K; the search lets the outer 3 to 4 Å of each crystal mix, which for a reactive metal can take up most or all of the contact, as that may be only 11 Å thick", "the search is short and can miss the lowest arrangement, and the barriers have no image lowering or band bending", "the k-mesh is shifted to leave out the zone's centre, so states at a band's very edge aren't sampled; a negative barrier means that the Fermi level lies in the band, and its size is rough", "VASP supplied the band edges' small steps from the k-mesh to the true extrema, and the spin–orbit shift", "each face has one terminating atom for each of its outer atoms, and the search favoured arrangements that keep that layer on it under the contact"], "caution": "Some of these results are doubtful; see the notes after them.", "electron_barrier_eV": 2.93, "hole_barrier_eV": 2.36, "hse06_band_gap_eV": 5.3, "interface_energy_J_per_m2": -6.03, "interface_energy_with_no_reservoir_J_per_m2": -5.84, "values_are": "means over the cells", "cells_without_a_result": 0, "barrier_standard_error_eV": 0.23, "barrier_standard_error_is": "from the 0.23 eV by which such a contact's cells usually scatter", "chemical_potentials_against_the_elements_eV": {"C": 0.0, "Ti": -0.61, "Ge": -1.01}, "cells": [{"contact_face": "(10-10)", "contact_strains_percent": [-3.1, -5.7], "area_angstrom2": 35.9, "formula": "C112F16Ge16Ti28", "electron_barrier_eV": 2.93, "hole_barrier_eV": 2.36, "interface_energy_J_per_m2": -6.03, "rough_electron_barriers_at_the_semiconductors_upper_and_lower_faces_from_the_field_in_its_middle_eV": [3.09, 2.77], "k_mesh": [6, 4, 1], "largest_force_eV_per_angstrom": 0.266, "relaxation_settled": false, "thickest_mixed_layer_angstrom": 0.0, "contact_atoms": 44, "contact_atoms_over_3.6_angstrom_from_the_semiconductors": 44, "structure_from_the_learned_potential": {"lattice_angstrom": [[5.035, 0.0, 0.0], [0.0, 7.121, 0.0], [-1.271, -1.773, 39.531]], "species": ["Ti", "Ti", "Ge", "Ge", "Ge", "Ge", "Ti", "Ti", "Ti", "Ti", "F", "F", "F", "F", "F", "F", "F", "F", "C", "C", "C", "C", "C", "C", "C", "C", "C", "C", "C", "C", "C", "C", "C", "C", "C", "C", "C", "C", "C", "C", "C", "C", "C", "C", "C", "C", "C", "C", "C", "C", "C", "C", "C", "C", "C", "C", "C", "C", "C", "C", "C", "C", "C", "C", "C", "C", "C", "C", "C", "C", "C", "C", "C", "C", "C", "C", "C", "C", "C", "C", "C", "C", "C", "C", "C", "C", "C", "C", "C", "C", "C", "C", "C", "C", "C", "C", "C", "C", "C", "C", "C", "C", "C", "C", "C", "C", "C", "C", "C", "C", "C", "C", "C", "C", "C", "C", "C", "C", "C", "C", "C", "C", "C", "C", "C", "C", "C", "C", "C", "C", "F", "F", "F", "F", "F", "F", "F", "F", "Ti", "Ti", "Ti", "Ti", "Ge", "Ge", "Ge", "Ge", "Ti", "Ti", "Ti", "Ti", "Ti", "Ge", "Ti", "Ge", "Ti", "Ti", "Ti", "Ti", "Ge", "Ge", "Ge", "Ge", "Ti", "Ti", "Ti", "Ti", "Ti", "Ge", "Ti", "Ge", "Ti", "Ti"], "cartesian_positions_angstrom": [[0.013, 6.835, -14.169], [2.533, 6.837, -14.17], [3.789, 4.632, -13.751], [1.27, 1.91, -13.736], [1.273, 5.468, -12.28], [3.789, 1.09, -12.277], [0.01, 3.282, -11.858], [2.529, 3.28, -11.858], [3.79, 5.88, -11.422], [1.27, 0.66, -11.373], [0.0, 6.797, -9.52], [0.006, 3.221, -9.509], [2.508, 6.795, -9.522], [2.518, 3.223, -9.508], [1.252, 1.511, -9.312], [3.788, 5.078, -9.304], [1.264, 5.089, -9.28], [3.772, 1.517, -9.279], [0.005, 3.611, -8.15], [2.52, 3.609, -8.148], [2.515, 0.049, -8.139], [-0.006, 0.046, -8.135], [1.253, 0.864, -8.093], [3.773, 0.869, -8.095], [3.78, 4.427, -8.096], [1.263, 4.432, -8.094], [2.52, 2.651, -6.949], [2.518, 6.212, -6.943], [5.03, 2.655, -6.948], [0.002, 6.207, -6.94], [1.255, 1.798, -6.918], [3.777, 1.789, -6.914], [3.776, 5.353, -6.916], [1.26, 5.35, -6.909], [2.516, 3.563, -5.674], [0.002, 3.562, -5.671], [2.517, 0.007, -5.67], [1.255, 0.892, -5.662], [5.032, 0.003, -5.67], [3.777, 4.447, -5.663], [3.777, 0.894, -5.662], [1.259, 4.451, -5.659], [1.258, 1.782, -4.403], [2.518, 2.668, -4.411], [3.776, 5.336, -4.406], [-0.003, 2.666, -4.408], [2.518, 6.224, -4.412], [5.034, 6.224, -4.41], [3.775, 1.779, -4.407], [1.26, 5.339, -4.404], [0.0, 0.0, -3.147], [3.777, 4.451, -3.147], [0.0, 3.561, -3.147], [3.777, 0.89, -3.147], [2.518, 0.0, -3.147], [1.259, 4.451, -3.147], [2.518, 3.561, -3.147], [1.259, 0.89, -3.147], [1.259, 1.78, -1.888], [0.0, 6.231, -1.888], [1.259, 5.341, -1.888], [0.0, 2.67, -1.888], [3.777, 1.78, -1.888], [2.518, 6.231, -1.888], [3.777, 5.341, -1.888], [2.518, 2.67, -1.888], [2.518, 3.561, -0.629], [1.259, 0.89, -0.629], [2.518, 0.0, -0.629], [1.259, 4.451, -0.629], [0.0, 3.561, -0.629], [3.777, 0.89, -0.629], [0.0, 0.0, -0.629], [3.777, 4.451, -0.629], [3.777, 5.341, 0.629], [2.518, 2.67, 0.629], [3.777, 1.78, 0.629], [2.518, 6.231, 0.629], [1.259, 5.341, 0.629], [0.0, 2.67, 0.629], [1.259, 1.78, 0.629], [0.0, 6.231, 0.629], [0.0, 0.0, 1.888], [3.777, 4.451, 1.888], [0.0, 3.561, 1.888], [3.777, 0.89, 1.888], [2.518, 0.0, 1.888], [1.259, 4.451, 1.888], [2.518, 3.561, 1.888], [1.259, 0.89, 1.888], [1.259, 1.78, 3.147], [0.0, 6.231, 3.147], [1.259, 5.341, 3.147], [0.0, 2.67, 3.147], [3.777, 1.78, 3.147], [2.518, 6.231, 3.147], [3.777, 5.341, 3.147], [2.518, 2.67, 3.147], [2.521, 3.561, 4.402], [2.519, 7.123, 4.407], [3.779, 4.447, 4.409], [1.262, 4.447, 4.411], [1.262, 0.885, 4.408], [3.78, 0.885, 4.41], [5.037, 3.561, 4.402], [5.038, 0.003, 4.401], [2.521, 2.67, 5.657], [0.008, 6.234, 5.659], [2.521, 6.228, 5.66], [0.006, 2.672, 5.659], [1.263, 1.783, 5.667], [3.779, 1.783, 5.669], [3.779, 5.342, 5.675], [1.265, 5.343, 5.676], [2.522, 3.567, 6.911], [0.006, 0.013, 6.912], [0.006, 3.572, 6.915], [2.528, 0.011, 6.915], [1.267, 0.869, 6.939], [3.784, 0.871, 6.943], [3.783, 4.43, 6.947], [1.266, 4.433, 6.949], [0.013, 6.213, 8.091], [2.52, 2.646, 8.091], [2.53, 6.201, 8.092], [5.039, 2.643, 8.092], [3.779, 1.83, 8.134], [1.266, 1.827, 8.136], [3.792, 5.387, 8.147], [1.268, 5.388, 8.15], [0.015, 6.872, 9.275], [2.52, 3.288, 9.282], [2.542, 6.862, 9.3], [0.002, 3.294, 9.314], [3.798, 4.993, 9.513], [1.295, 5.004, 9.516], [3.796, 1.46, 9.523], [1.27, 1.456, 9.525], [0.009, 2.443, 11.372], [2.526, 0.549, 11.417], [3.785, 5.066, 11.849], [1.269, 5.069, 11.851], [2.526, 2.877, 12.279], [0.008, 0.131, 12.283], [0.012, 3.697, 13.733], [2.53, 6.417, 13.748], [1.27, 1.499, 14.167], [3.786, 1.501, 14.168], [0.01, 6.002, 14.686], [2.529, 4.114, 14.689], [0.009, 3.475, 16.38], [0.008, 0.775, 16.386], [2.526, 6.643, 16.386], [2.526, 2.222, 16.387], [2.522, 4.109, 18.097], [0.005, 6.012, 18.1], [1.266, 1.5, 18.601], [3.783, 1.498, 18.601], [2.523, 6.418, 19.027], [0.005, 3.7, 19.025], [0.008, 0.142, 20.503], [2.524, 2.858, 20.501], [1.264, 5.06, 20.927], [3.781, 5.061, 20.927], [0.005, 2.452, 21.431], [2.525, 0.549, 21.433], [0.005, 7.036, 23.148], [0.003, 4.337, 23.144], [2.521, 3.086, 23.144], [2.521, 5.784, 23.144], [2.516, 0.554, 24.843], [0.0, 2.444, 24.847]]}, "structure_relaxed_in_r2scan": {"lattice_angstrom": [[5.035, 0.0, 0.0], [0.0, 7.121, 0.0], [-1.162, -1.495, 42.188]], "species": ["Ti", "Ti", "Ge", "Ge", "Ge", "Ge", "Ti", "Ti", "Ti", "Ti", "F", "F", "F", "F", "F", "F", "F", "F", "C", "C", "C", "C", "C", "C", "C", "C", "C", "C", "C", "C", "C", "C", "C", "C", "C", "C", "C", "C", "C", "C", "C", "C", "C", "C", "C", "C", "C", "C", "C", "C", "C", "C", "C", "C", "C", "C", "C", "C", "C", "C", "C", "C", "C", "C", "C", "C", "C", "C", "C", "C", "C", "C", "C", "C", "C", "C", "C", "C", "C", "C", "C", "C", "C", "C", "C", "C", "C", "C", "C", "C", "C", "C", "C", "C", "C", "C", "C", "C", "C", "C", "C", "C", "C", "C", "C", "C", "C", "C", "C", "C", "C", "C", "C", "C", "C", "C", "C", "C", "C", "C", "C", "C", "C", "C", "C", "C", "C", "C", "C", "C", "F", "F", "F", "F", "F", "F", "F", "F", "Ti", "Ti", "Ti", "Ti", "Ge", "Ge", "Ge", "Ge", "Ti", "Ti", "Ti", "Ti", "Ti", "Ge", "Ti", "Ge", "Ti", "Ti", "Ti", "Ti", "Ge", "Ge", "Ge", "Ge", "Ti", "Ti", "Ti", "Ti", "Ti", "Ge", "Ti", "Ge", "Ti", "Ti"], "cartesian_positions_angstrom": [[0.002, 6.554, -15.543], [2.521, 6.555, -15.506], [3.811, 4.359, -15.068], [1.228, 1.626, -15.064], [1.239, 5.123, -13.742], [3.802, 0.861, -13.734], [0.002, 2.993, -13.06], [2.521, 2.993, -13.245], [3.773, 5.741, -12.647], [1.267, 0.236, -12.632], [-0.003, 6.534, -11.36], [0.004, 3.141, -9.436], [2.52, 6.53, -11.359], [2.521, 3.131, -9.433], [1.263, 1.205, -9.54], [3.775, 5.27, -9.273], [1.262, 5.264, -9.271], [3.767, 1.201, -9.539], [0.0, 3.661, -8.177], [2.519, 3.664, -8.178], [2.517, 0.001, -8.03], [-0.002, 0.003, -8.03], [1.259, 0.673, -8.286], [3.775, 0.673, -8.295], [3.779, 4.515, -8.127], [1.258, 4.515, -8.124], [2.515, 2.658, -6.999], [2.519, 6.24, -6.873], [5.038, 2.656, -6.999], [0.001, 6.242, -6.875], [1.259, 1.776, -6.989], [3.776, 1.78, -6.996], [3.778, 5.364, -6.88], [1.259, 5.365, -6.876], [2.518, 3.552, -5.681], [-0.001, 3.553, -5.681], [2.519, 0.008, -5.632], [1.258, 0.896, -5.676], [5.034, 0.007, -5.632], [3.776, 4.443, -5.664], [3.776, 0.899, -5.687], [1.259, 4.441, -5.662], [1.258, 1.786, -4.416], [2.518, 2.666, -4.414], [3.776, 5.336, -4.401], [-0.001, 2.667, -4.414], [2.518, 6.234, -4.391], [5.034, 6.233, -4.39], [3.776, 1.78, -4.421], [1.259, 5.337, -4.401], [0.0, 0.0, -3.147], [3.777, 4.451, -3.147], [0.0, 3.561, -3.147], [3.777, 0.89, -3.147], [2.518, 0.0, -3.147], [1.259, 4.451, -3.147], [2.518, 3.561, -3.147], [1.259, 0.89, -3.147], [1.259, 1.78, -1.888], [0.0, 6.231, -1.888], [1.259, 5.341, -1.888], [0.0, 2.67, -1.888], [3.777, 1.78, -1.888], [2.518, 6.231, -1.888], [3.777, 5.341, -1.888], [2.518, 2.67, -1.888], [2.518, 3.561, -0.629], [1.259, 0.89, -0.629], [2.518, 0.0, -0.629], [1.259, 4.451, -0.629], [0.0, 3.561, -0.629], [3.777, 0.89, -0.629], [0.0, 0.0, -0.629], [3.777, 4.451, -0.629], [3.777, 5.341, 0.629], [2.518, 2.67, 0.629], [3.777, 1.78, 0.629], [2.518, 6.231, 0.629], [1.259, 5.341, 0.629], [0.0, 2.67, 0.629], [1.259, 1.78, 0.629], [0.0, 6.231, 0.629], [0.0, 0.0, 1.888], [3.777, 4.451, 1.888], [0.0, 3.561, 1.888], [3.777, 0.89, 1.888], [2.518, 0.0, 1.888], [1.259, 4.451, 1.888], [2.518, 3.561, 1.888], [1.259, 0.89, 1.888], [1.259, 1.78, 3.147], [0.0, 6.231, 3.147], [1.259, 5.341, 3.147], [0.0, 2.67, 3.147], [3.777, 1.78, 3.147], [2.518, 6.231, 3.147], [3.777, 5.341, 3.147], [2.518, 2.67, 3.147], [2.514, 3.56, 4.408], [2.516, 7.12, 4.406], [3.771, 4.453, 4.403], [1.26, 4.457, 4.406], [1.258, 0.893, 4.404], [3.775, 0.89, 4.402], [5.035, 3.566, 4.403], [5.036, 0.002, 4.406], [2.517, 2.668, 5.676], [-0.001, 6.234, 5.677], [2.519, 6.231, 5.674], [-0.003, 2.677, 5.672], [1.254, 1.781, 5.651], [3.777, 1.778, 5.65], [3.778, 5.34, 5.651], [1.257, 5.342, 5.656], [2.519, 3.57, 6.933], [0.003, 0.012, 6.936], [0.002, 3.575, 6.931], [2.52, 0.012, 6.93], [1.263, 0.899, 6.951], [3.777, 0.896, 6.951], [3.777, 4.456, 6.952], [1.262, 4.458, 6.958], [0.003, 6.144, 8.258], [2.519, 2.583, 8.26], [2.521, 6.157, 8.236], [5.037, 2.588, 8.242], [3.778, 1.854, 8.084], [1.261, 1.855, 8.086], [3.779, 5.413, 8.087], [1.262, 5.417, 8.093], [0.015, 6.933, 9.38], [2.515, 3.376, 9.376], [2.51, 6.964, 9.343], [0.006, 3.372, 9.364], [2.632, 5.86, 11.68], [0.107, 4.267, 11.689], [3.872, 1.509, 11.445], [1.357, 1.504, 11.448], [0.098, 2.371, 12.722], [2.616, 0.634, 12.722], [3.875, 5.065, 13.121], [1.357, 5.064, 13.118], [2.615, 2.965, 13.798], [0.1, 0.042, 13.797], [0.099, 3.706, 15.048], [2.615, 6.422, 15.048], [1.357, 1.503, 15.532], [3.875, 1.503, 15.53], [0.097, 5.951, 16.138], [2.618, 4.177, 16.14], [0.1, 3.436, 17.699], [0.098, 0.767, 17.74], [2.616, 6.69, 17.699], [2.617, 2.237, 17.74], [2.618, 4.112, 19.44], [0.098, 6.011, 19.439], [1.358, 1.501, 19.939], [3.876, 1.501, 19.938], [2.616, 6.423, 20.344], [0.1, 3.7, 20.344], [0.1, 0.138, 21.839], [2.617, 2.862, 21.839], [1.358, 5.061, 22.252], [3.876, 5.061, 22.248], [0.099, 2.448, 22.737], [2.617, 0.553, 22.739], [0.093, 6.993, 24.473], [0.107, 4.321, 24.452], [2.624, 3.127, 24.472], [2.61, 5.799, 24.452], [2.592, 0.59, 26.111], [0.125, 2.405, 26.106]]}}], "notes_on_the_results": {"notes": ["in cell 1 some or most of the terminating atoms have left the carbon, so the face is no longer as it's named", "the relaxation of cell 1 stopped before it had settled, so those values aren't a fully relaxed interface's", "the search could add or remove atoms at the chemical potentials given, as if from a reservoir, and the interface energy includes what that gained; had the two crystals been their only source, with pure elements left over, the same cells would give −5.84 J/m², or less if those elements reacted in turn"]}, "run_times": ["structure search with the learned potential PET-MAD (172 atoms): 1,049 s on 16 vCPUs (AMD EPYC).", "r²SCAN relaxation in our DFT code (172 atoms): 872 s on 16 vCPUs (Intel Xeon).", "r²SCAN single point in our DFT code (172 atoms): 611 s on 16 vCPUs (Intel Xeon)."]}